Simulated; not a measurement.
{"formula": "YMg16Al12", "space_group": "I-43m", "property": "optical response and colour of a metal", "method": {"name": "r²SCAN", "program": "dft", "known_error": "In our tests on 21 metals, its reflectance near 633 nm missed the measured one by 4 percentage points in the median, but by 19 to 28 in copper, TiN and AuAl₂, and in an earlier test by 38 in VN."}, "notes": ["The spectrum is that of independent particles, without local fields or spin–orbit coupling. The free electrons' damping isn't calculated, but taken as 0.1 eV. The transitions between bands are smeared by 0.1 eV, and their lifetimes, which would smooth peaks and dips, are left out.", "A reflectance is a flat surface's at normal incidence, and the colour is that of its mirror reflection in daylight. They and ε are means over polarisations. The film is free-standing and has that mean ε, and the sunlight is AM1.5G. The sphere is far smaller than the wavelength, and a value for a range is a mean over photon energy.", "The lowest plasmon is taken as the first energy at which ε₁ rises through zero with an ε₂ under 2, or under 5 if that zero is sharp. The strongest peak of energy loss can lie far higher. Over 8 eV ε₁ often grazes zero, so the plasmon can be many eV wide, and another zero could have counted. Its energy hasn't been tested against measurement."], "caution": "The crystal's structure or ground state is in some doubt; see the notes after the results.", "structure": {"cell": {"a": 10.476}, "sites": [["Y", "2a", 0, 0, 0], ["Mg", "8c", 0.1792, 0.1792, 0.1792], ["Mg", "24g", 0.142, 0.142, 0.4614], ["Al", "24g", 0.0906, 0.0906, 0.7225]], "relaxed_in": "r²SCAN", "starting_structure": "a calculated one from the Materials Project"}, "values": {"unscreened_plasma_energy_of_free_electrons_eV": 4.02, "lowest_plasmon_eV": 13.14, "interband_onset_eV": null, "reflectance_percent": {"450 nm": 81, "550 nm": 81, "633 nm": 82, "650 nm": 81}, "permittivity_at_633_nm": {"ε1": -34, "ε2": 29}, "interband_ε2": {"0.5 eV": 133, "0.75 eV": 77, "1 eV": 65, "1.25 eV": 70, "1.5 eV": 59, "2 eV": 27, "3 eV": 9.0, "5 eV": 1.7}, "plasmonic_quality_−ε1/ε2_at_633_nm": 1.2, "colour_CIELAB": {"L*": 92, "a*": 0, "b*": 0, "C*": 0}, "sunlight_absorbed_by_an_opaque_piece_percent": 20, "daylight_through_a_10_nm_film_percent": 13, "absorption_of_a_small_sphere_in_water_um2_per_um3": {"400 to 700 nm": 6.5, "700 to 1350 nm": 2.0}, "mean_interband_ε2_from_800_to_2500_nm": 75}, "ground_state": {"method": "r²SCAN", "program": "dft", "energy_above_hull_meV_per_atom": 5, "magnetic_order": "none"}, "notes_on_the_results": {"notes": ["With the transitions between bands, the lowest plasmon lies at 13.14 eV, where the mean ε₁ rises through zero and ε₂, with the free electrons' part, is 0.07.", "The mean ε₂ of the transitions between bands is already over 1 at 0.3 eV, the lowest energy that is looked at, so no onset is given. A clear window, in which it stays under 1 just above the plasmon, is looked for only where the plasmon lies under 5 eV.", "The absorption of a small sphere of it in water has no strong, clear peak between 0.5 and 5 eV, but rises to 98 μm² per μm³ by 5 eV. The sphere's plasmon needs ε₁ near −3.5 and a small ε₂.", "The remaining notes are on the crystal's structure and ground state.", "Learned potentials relaxed some other structures of this formula and put them higher, and DFT didn't calculate them, so one may still be lower."]}, "run_times": {"this_property": ["r²SCAN single point with independent-particle optics (29 atoms, 5×5×5 k-mesh, 277 bands, k·p interpolation between the k-points): 2.9 min on 4 vCPUs (AMD EPYC)."]}}